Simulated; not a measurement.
{"formula": "Rb4BiPu3O12", "space_group": "P-1", "property": "magnetic ground state among collinear orders", "method": {"name": "r²SCAN+U (U = 1 eV on Pu)", "program": "dft", "known_error": "Our tests don't give its error for the magnetic order of a compound of Np or Pu, and it can choose the wrong order, or give one to a crystal that really has none."}, "notes": ["The moments are spins alone, and a site's is that within a sphere whose radius is about 0.4 of its atom's shortest bond.", "A label such as Pu5 counts that element's sites, in the structure's order.", "The values with spin–orbit coupling rest on a further run, with no atom moved and the spins started along c. All the others leave it out. A small change in an actinide's spin doesn't show that the coupling matters little.", "The moments on plutonium are the spins alone, without the orbital moment, which opposes the spin and is usually as large or larger. The real moments on plutonium, and their order, may be quite different, or they may vanish.", "The ground state's band edges weren't searched for again with spin–orbit coupling, so its gap with that may be too wide. The ground state's two gaps alone don't show whether spin–orbit coupling has inverted the bands.", "With spin–orbit coupling a gap in r²SCAN+U is usually too narrow, unless the bands are inverted, so it needn't be nearer the real one than the gap without.", "With a U, an order of the f orbitals can distort a crystal far more than it really does."], "caution": "Some of these results are doubtful; see the notes after them.", "structure": {"cell": {"a": 7.57, "b": 7.577, "c": 12.402, "alpha": 90.03, "beta": 90.02, "gamma": 110.22}, "sites": [["Rb", "1a", 0, 0, 0], ["Rb", "1b", 0, 0, 0.5], ["Rb", "1e", 0.5, 0.5, 0], ["Rb", "1h", 0.5, 0.5, 0.5], ["Rb", "2i", 0.2464, 0.754, 0.2499], ["Rb", "2i", 0.2531, 0.7447, 0.7501], ["Bi", "2i", 0.265, 0.2335, 0.75], ["Pu", "1c", 0, 0.5, 0], ["Pu", "1d", 0.5, 0, 0], ["Pu", "1f", 0.5, 0, 0.5], ["Pu", "1g", 0, 0.5, 0.5], ["Pu", "2i", 0.2478, 0.2533, 0.2497], ["O", "2i", 0.0247, 0.0305, 0.25], ["O", "2i", 0.102, 0.3946, 0.6074], ["O", "2i", 0.106, 0.3914, 0.8966], ["O", "2i", 0.1188, 0.3801, 0.3803], ["O", "2i", 0.1207, 0.3787, 0.1199], ["O", "2i", 0.2703, 0.7676, 0.9994], ["O", "2i", 0.2715, 0.7684, 0.5009], ["O", "2i", 0.3763, 0.1214, 0.6262], ["O", "2i", 0.3764, 0.1209, 0.8733], ["O", "2i", 0.3823, 0.1192, 0.3829], ["O", "2i", 0.3839, 0.1191, 0.1156], ["O", "2i", 0.4707, 0.4762, 0.2494]], "relaxed_in": "r²SCAN+U (U = 1 eV on Pu)", "starting_structure": "a calculated one from the Alexandria database"}, "values": {"magnetic_order": "ferrimagnetic", "kind_of_order_is_decided_in_this_method": true, "net_moment_μB_per_formula_unit": 3.0, "magnetisation_T": 0.1, "site_moments_μB": {"Pu5": 2.68, "Pu2": -2.06, "Pu4": -1.83, "Pu3": 2.1, "Pu1": 1.89, "O6": 0.09, "O7": -0.1, "O5": -0.1, "O10": -0.12, "O11": 0.09, "O4": 0.05, "O12": -0.15, "O1": -0.15, "O2": 0.09, "O3": -0.1}, "with_spin_orbit": {"sizes_of_spin_moments_μB": {"Pu": {"from": 1.69, "to": 2.49}}, "net_spin_moment_μB_per_formula_unit": 2.82}, "without_it_on_the_same_k_points": {"sizes_of_spin_moments_μB": {"Pu": {"from": 1.83, "to": 2.68}}, "net_spin_moment_μB_per_formula_unit": 3.0}, "list_of_orders_from_another_structure_or_filling": [{"order": "spins opposed in 1/3 of the Pu–Pu pairs at 4.32 Å and half at 6.12 Å", "energy_meV_per_magnetic_atom": -7.8}, {"order": "spins opposed in 1/3 of the Pu–Pu pairs at 4.32 Å and 2/3 at 6.12 Å", "energy_meV_per_magnetic_atom": -4.7}, {"order": "parallel spins", "energy_meV_per_magnetic_atom": 0}, {"order": "the ground state's order (spins opposed in 2/3 of the Pu–Pu pairs at 4.32 Å and 2/3 at 6.12 Å)", "energy_meV_per_magnetic_atom": 5.0}, {"order": "spins opposed in all of the Pu–Pu pairs at 4.32 Å and none at 6.12 Å", "energy_meV_per_magnetic_atom": 88}]}, "ground_state": {"method": "r²SCAN+U", "program": "dft", "energy_above_hull_meV_per_atom": 22}, "notes_on_the_results": {"notes": ["By their coarse meshes of k-points, the list's energies can be several meV off.", "The runs in the list of orders had another structure, spin state or filling of the orbitals than the ground state, so their energies don't measure the coupling of its spins.", "The crystal's structure is within 0.1 Å of space group Cmcm.", "The crystal's relaxation began in space group Im-3m with 20 atoms in the primitive cell, and didn't keep that symmetry.", "Spins are opposed in all of the Pu1–Pu2 pairs at 4.33 Å and in all of the Pu3–Pu4 pairs at 4.33 Å. The pairs that O bridges at over 140° are Pu–O–Pu at 4.33 Å (179°), all opposed; and Pu–O–Pu at 4.36 Å (179°) and 4.41 Å (179 to 180°), half opposed.", "This is the lowest state found from ten collinear starts. The list's distances and energies, per Pu, are from rougher runs with fewer k-points, on the structure to which parallel spins first relaxed. With the two compared states relaxed and with the full k-points, this state lies 2.5 meV per Pu below parallel spins. The order that is lowest in the list ends 4.5 meV per Pu above this one. The list leaves out further states, from +0.7 up. In the list, the states at −7.8, 0 and +88 are metals.", "Parallel spins gain 141 meV per Pu by a distortion that changes the crystal's symmetry, to which an opposed order led, and the comparison allows for that. Much of that gain may come from another filling of the f orbitals, and not from the atoms' moves.", "The electrons with a U may settle in several states, and this is the lowest that a search found in this cell. The orbitals with a U have less symmetry than the starting structure, and the atoms were free to follow."]}}